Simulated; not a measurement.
{"formula": "GaVF4", "space_group": "C2/c", "property": "magnetic ground state among collinear orders", "method": {"name": "r²SCAN+U (U = 1 eV on V)", "program": "dft", "known_error": "On oxides and halides with a U in our tests, it told rightly whether a magnet has a net moment or is an antiferromagnet in 158 of 184, missed measured ordered moments by 0.3 μB on average, and gave an order to 10 of 11 that really have none. Its competing phases and elements may have used one too. Put on one zero, their energies agreed within 0.13 meV per atom in nine of ten, but about one magnetic run in fifty ended in another state."}, "notes": ["The moments are spins alone, and a site's is that within a sphere whose radius is about 0.4 of its atom's shortest bond.", "In our tests on five chlorides and bromides, the gap in r²SCAN with a U was up to 1.5 eV too narrow. We have tested no fluoride, whose gap may be several eV too narrow."], "caution": "Some of these results are doubtful; see the notes after them.", "structure": {"cell": {"a": 12.701, "b": 4.925, "c": 5.533, "beta": 106.62}, "sites": [["Ga", "4e", 0, 0.2427, 0.25], ["V", "4c", 0.25, 0.25, 0], ["F", "8f", 0.1053, 0.0995, 0.938], ["F", "8f", 0.206, 0.4458, 0.6677]], "relaxed_in": "r²SCAN+U (U = 1 eV on V)", "starting_structure": "a calculated one from the Alexandria database"}, "values": {"magnetic_order": "ferromagnetic", "kind_of_order_is_decided_in_this_method": false, "net_moment_μB_per_formula_unit": 2.0, "magnetisation_T": 0.28, "site_moments_μB": {"V": 1.55}, "list_of_orders": [{"order": "spins opposed in none of the V–V pairs at 3.70 Å and all at 6.16 Å", "energy_meV_per_magnetic_atom": 0.0}, {"order": "parallel spins", "energy_meV_per_magnetic_atom": 0}, {"order": "spins opposed in 1/4 of the V–V pairs at 3.70 Å and half at 6.16 Å", "energy_meV_per_magnetic_atom": 1.8}, {"order": "spins opposed in half of the V–V pairs at 3.70 Å and none at 6.16 Å", "energy_meV_per_magnetic_atom": 3.5}, {"order": "spins opposed in all of the V–V pairs at 3.70 Å and all at 6.16 Å", "energy_meV_per_magnetic_atom": 7.2}]}, "ground_state": {"method": "r²SCAN+U", "program": "dft", "energy_above_hull_meV_per_atom": 111}, "notes_on_the_results": {"notes": ["By their coarse meshes of k-points, the list's energies can be several meV off.", "The magnetic order is undecided, since the lowest states are too close to rank with confidence. One of them has opposed spins and no net moment, and the values are for another. The pairs that F bridges at over 140° are V–F–V at 3.70 Å (140°).", "This is the lowest state found from 11 collinear starts. The list's distances and energies, per V, are from rougher runs with fewer k-points, on the structure relaxed from parallel spins. With the full k-points, and relaxed only where that promised a gain, the best other state lies within 0.1 meV per V of it. The gap depends on the order: in r²SCAN+U and on the same k-points, another state, with opposed spins and no net moment, has a gap that is 0.07 eV wider. The list leaves out further states, from +3.6 up.", "The electrons with a U may settle in several states, and this is the lowest that a search found in this cell."]}}